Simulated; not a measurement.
{"formula": "ZnInAsTe", "space_group": "R3m", "property": "point defect", "of": {"defect": "Fe on Zn's site"}, "method": {"name": "HSE06 supercell at one k-point, with the atoms held where r²SCAN+rVV10 left them after a search in PBEsol, and corrected for its size", "program": "VASP 6.6.1, with our DFT code for the band gap and the permittivities, and pydefect 0.10.1 for the correction", "known_error": "Twelve levels of V to Ni in five semiconductors, none an oxide or halide, lay 0.2 eV too near the valence band on average and up to 0.75."}, "notes": ["Charges from +2 to −2 were calculated, in a supercell of 48 atoms whose images lie 11.4 Å apart. There, at one mean-value k-point, away from Γ, VASP relaxed 26 defect structures with PBEsol, and then, with r²SCAN+rVV10, the best at each charge that the defect held. A relaxation stops, often at its first step in the second functional, once it is predicted to gain under 4 meV more in the first or 8 meV in the second, and that gain is counted. One that runs out of steps may have up to 50 meV left. The size correction (after Kumagai and Oba) uses a static permittivity of 12.9.", "Where Fe has a partly filled d or f shell, its levels are less sure, since its structures and spins come from semilocal functionals, and a hybrid too can misplace such a shell.", "An electron that might trap itself beside it wasn't sought. Only the nearest neighbours are listed, so longer bonds may be left out.", "The remaining notes are on the crystal's structure and ground state.", "Without spin–orbit coupling, a narrow gap in r²SCAN+rVV10 of a compound of Sb, Te, Hg or Tl can be too wide as well as too narrow.", "With spin–orbit coupling a gap in r²SCAN+rVV10 is usually too narrow, so it needn't be nearer the real one than the gap without."], "structure": {"cell": {"a": 4.303, "c": 21.095}, "sites": [["Zn", "3a", 0, 0, 0], ["In", "3a", 0, 0, 0.4875], ["As", "3a", 0, 0, 0.1149], ["Te", "3a", 0, 0, 0.6227]], "relaxed_in": "r²SCAN+rVV10", "starting_structure": "a calculated one, made by putting other elements into a structure from the Materials Project or the Crystallography Open Database and relaxing it with the learned potential PET-OMat"}, "values": {"host_band_gap_eV": 1.01, "stable_charges": [0], "transition_levels": []}, "ground_state": {"method": "r²SCAN+rVV10", "program": "our DFT code", "energy_above_hull_meV_per_atom": 10, "magnetic_order": "none"}, "notes_on_the_results": {"notes": ["VASP then ran HSE06 on four of the defect's structures and on the perfect cell, with the atoms held. Those are the states that were stable in r²SCAN or might become so, with any other spin that lay lowest in PBEsol but that neither of the two could hold, and the hybrid hasn't tested any other charge. The valence-band top is the perfect cell's highest level, moved by r²SCAN's step from its k-point to the true top, and the gap of 1.0 eV is HSE06's by our DFT code. These values leave out spin–orbit coupling, which narrows the ground state's gap by 0.19 eV.", "The defect is neutral at every Fermi level, with no level found in the gap. No positive state was found to be stable in the gap (though the crossing (+1/0) lies only 0.13 eV inside the valence band). No negative state was found to be stable in the gap.", "Counting from the valence-band top, the study from r²SCAN+rVV10's energies, in the same gap, has (+1/0) at 0.28 eV.", "At a charge of 0, with four unpaired electrons and 96% of the atoms' spin on one Fe, it has 1 As at 2.41 Å and 3 Te at 2.64 Å, where Zn had 1 As at 2.42 Å and 3 Te at 2.65 Å.", "In HSE06 some of the charge is in a band at a charge of +2, so that state is left out."]}, "run_times": {"this_property": ["Our DFT code, r²SCAN single point, 2 runs (4 atoms): 5 s (108 k-points) and 6 s (392 k-points) on 4 vCPUs.", "Our DFT code, r²SCAN single point with band energies, 5 runs (4 atoms, 196 k-points): from 7 s (bands at 4 k-points) to 19 s (bands at 150 k-points) on 4 vCPUs, summing to 52 s.", "Our DFT code, HSE06 single point with band energies (4 atoms, 196 k-points, bands at 2 k-points): 53 s on 16 vCPUs (AMD EPYC).", "Our DFT code, r²SCAN DFPT Γ-point phonons, permittivity and Born charges with their ground state (4 atoms, 392 k-points, further k-points of its own for the field's response): 73 s on 16 vCPUs (AMD EPYC).", "pydefect, finite-size charge corrections, 30 runs: 2 to 3 s each on 4 vCPUs, summing to 72 s.", "Its runs, timed or not, include those on the perfect crystal, and the semilocal search for the defect's structures."]}}